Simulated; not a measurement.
{"formula": "PaSc2Co2", "space_group": "Immm", "property": "optical response and colour of a metal", "method": {"name": "r²SCAN", "program": "dft", "known_error": "In our tests on 21 metals, its reflectance near 633 nm missed the measured one by 4 percentage points in the median, but by 19 to 28 in copper, TiN and AuAl₂, and in an earlier test by 38 in VN."}, "notes": ["The spectrum is that of independent particles, without local fields or spin–orbit coupling. The free electrons' damping isn't calculated, but taken as 0.1 eV. The transitions between bands are smeared by 0.1 eV, and their lifetimes, which would smooth peaks and dips, are left out.", "A reflectance is a flat surface's at normal incidence, and the colour is that of its mirror reflection in daylight. They and ε are means over polarisations. The film is free-standing and has that mean ε, and the sunlight is AM1.5G. The sphere is far smaller than the wavelength, and a value for a range is a mean over photon energy. The dip is the lowest clear local minimum from 390 to 750 nm, and its place is only rough.", "Correlation, which makes the electrons of a narrow f band heavier, is left out, so the real plasma energies are probably lower. r²SCAN misplaces the f levels of Pa, so the transitions from or to them are unreliable.", "The lowest plasmon is taken as the first energy at which ε₁ rises through zero with an ε₂ under 2, or under 5 if that zero is sharp. The strongest peak of energy loss can lie far higher. Over 8 eV ε₁ often grazes zero, so the plasmon can be many eV wide, and another zero could have counted. Its energy hasn't been tested against measurement.", "The remaining notes are on the crystal's structure and ground state.", "Few compounds of Pa have been made, so a missing competing phase is likelier than usual.", "DFT can miss strong correlation in the 5f bands of protactinium, so the real states at the Fermi level may be quite different."], "values": {"unscreened_plasma_energy_of_free_electrons_eV": 3.74, "least_unscreened_plasma_energy_over_polarisations_eV": 1.85, "polarisation_of_plasmon_and_onset": "along a", "lowest_plasmon_eV": 15.7, "interband_onset_eV": null, "reflectance_percent": {"450 nm": 51, "550 nm": 60, "633 nm": 56, "650 nm": 56}, "permittivity_at_633_nm": {"ε1": 7.8, "ε2": 29}, "dip_in_reflectance": {"wavelength_nm": 450, "reflectance_percent": 51}, "interband_ε2": {"0.5 eV": 35, "0.75 eV": 27, "1 eV": 25, "1.25 eV": 28, "1.5 eV": 28, "2 eV": 29, "3 eV": 19, "5 eV": 10}, "colour_CIELAB": {"L*": 81, "a*": -4, "b*": 5, "C*": 6}, "sunlight_absorbed_by_an_opaque_piece_percent": 43, "daylight_through_a_10_nm_film_percent": 15, "width_of_hyperbolic_range_eV": 0.0, "absorption_of_a_small_sphere_in_water_um2_per_um3": {"400 to 700 nm": 11, "700 to 1350 nm": 4.0}, "mean_interband_ε2_from_800_to_2500_nm": 28}, "structure": {"cell": {"a": 3.472, "b": 5.843, "c": 8.947}, "sites": [["Pa", "2a", 0, 0, 0], ["Sc", "4j", 0.5, 0, 0.3079], ["Co", "4h", 0, 0.2124, 0.5]], "relaxed_in": "r²SCAN", "starting_structure": "a guess, made by putting other elements into another crystal's structure, and relaxing or resizing it with learned potentials"}, "ground_state": {"method": "r²SCAN", "program": "dft", "energy_above_hull_meV_per_atom": 0, "magnetic_order": "none"}, "notes_on_the_results": {"notes": ["The free electrons' plasma energy is 3.74 eV (4.6 along a, 4.1 along b and 1.9 along c). The plasmon is given for light polarised along a, where the crystal conducts best. That polarisation's ε₁ first rises through zero at 0.92 eV, but with an ε₂ of 21 that is too damped to count as a plasmon. The lowest zero that is sharp, or has little loss, is the plasmon at 15.70 eV.", "For light polarised along a, the ε₂ of the transitions between bands is already over 1 at 0.3 eV, the lowest energy that is looked at, so no onset is given. A clear window, in which it stays under 1 just above the plasmon, is looked for only where the plasmon lies under 5 eV.", "At 633 nm, depending on the polarisation, it reflects 58% along a, 57% along b and 55% along c, a contrast of 3 points.", "The absorption of a small sphere of it in water has no strong, clear peak between 0.5 and 5 eV, but rises to 49 μm² per μm³ by 5 eV. The sphere's plasmon needs ε₁ near −3.5 and a small ε₂.", "From 0.3 eV, the lowest energy that is looked at, to 1.18 eV, ε₁ is negative for one polarisation and positive for another, and that is the widest of several such stretches. But to count as hyperbolic it has to be larger in size than ε₂ in both, and no such range is 0.05 eV wide. Within that stretch it comes nearest at 0.63 eV, where ε is −29 + 32i along a, −22 + 49i along b and 19 + 21i along c."]}, "run_times": {"this_property": ["r²SCAN single point with independent-particle optics (5 atoms, 675 k-points, 96 bands, k·p interpolation between the k-points): 99 s on 4 vCPUs (Intel Xeon)."]}}